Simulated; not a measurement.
{"formula": "Mg2Ag2Al", "space_group": "C2/c", "property": "orbital make-up of the electronic states", "method": {"name": "r²SCAN, with Löwdin's projections of the states", "program": "our DFT code", "known_error": "In our tests on 61 crystals, our DFT code and VASP agreed within 0.05 eV on a centre and 1 point on a share nine times in ten, but another choice of orbitals often changes a share by 10 to 60% of itself, and typically moves a centre by 0.1 eV, or by 0.3 for an early metal's d and 0.7 for a metal's p."}, "notes": ["Our DFT code projects the states on free atoms' orbitals, made orthogonal by Löwdin's method, and our own script averages over energy, so counts and shares are approximate.", "A shell's centre is the mean energy of the middle 80% of its filled states, over all its element's atoms, and its marks are the means around their 10% and 90% points. Its count includes its share of the bonds, so a formally empty shell has one too.", "Energies are from the Fermi level, and states are counted down to −12 eV, or −17 for Al 3p. A shell may have gaps between its marks, so its centre is a mean and needn't be a level. Weight in a distant band can pull a mark far out, and the centre too.", "Densities of states are of both spins, and are converged to about 5%, except beside narrow peaks and in dips. Those at the Fermi level are averaged over about 0.1 eV, so beside a steep edge they take in its tail."], "caution": "Some of these results are doubtful; see the notes after them.", "values": {"filled_shells": {"Ag 4d": {"electrons_per_atom": 9.8, "centre_eV": -5.52, "lower_mark_eV": -6.3, "upper_mark_eV": -4.5}, "Al 3p": {"electrons_per_atom": 3.3, "centre_eV": -2.83, "lower_mark_eV": -6.2, "upper_mark_eV": -0.5}}, "states_at_the_fermi_level_per_eV_per_atom": 0.26, "mean_states_per_eV_per_atom_in_ranges_from_the_fermi_level": {"−1.5 to 0 eV": 0.32, "−0.3 to 0 eV": 0.29, "0 to 0.3 eV": 0.24, "0 to 1.5 eV": 0.24}, "shares_at_the_fermi_level_percent": {"Al 3p": 42, "Ag 4d": 6, "the rest": 52}, "states_at_the_fermi_level_per_eV_per_atom_of_its_element": {"Ag 4d": 0.036, "Al 3p": 0.54}}, "structure": {"cell": {"a": 9.894, "b": 5.141, "c": 7.506, "beta": 109.7}, "sites": [["Mg", "8f", 0.1839, 0.1515, 0.1476], ["Ag", "8f", 0.1049, 0.3335, 0.4602], ["Al", "4e", 0, 0.7697, 0.25]], "relaxed_in": "r²SCAN", "starting_structure": "a calculated one from the Alexandria database"}, "ground_state": {"method": "r²SCAN", "program": "our DFT code", "energy_above_hull_meV_per_atom": 46, "magnetic_order": "none"}, "repeats": [{"of": "the analysis of the shells", "report": ["Our own script projected VASP's r²SCAN states of our DFT code's structure on free atoms' orbitals, made orthogonal by Löwdin's method, so counts and shares are approximate.", "Filled states per atom, of the shells that this analysis covers, with their centre, and in brackets their mean energies around the 10% and the 90% mark: Ag 4d, 9.8 electrons at −5.51 eV (−6.32 to −4.50); Al 3p, 3.4 electrons at −2.84 eV (−6.21 to −0.52).", "Energies are from the Fermi level, and states are counted down to −12 eV, or −17 for Al 3p. A shell may have gaps between its marks, and a little weight in a distant band can pull either one far out."]}, {"of": "the analysis of the Fermi level", "report": ["Our own script projected VASP's r²SCAN states of our DFT code's structure on free atoms' orbitals, made orthogonal by Löwdin's method, so counts and shares are approximate.", "States at the Fermi level, per eV and per atom of each element: Ag 4d 0.037 and Al 3p 0.546. So the states there are 6% Ag 4d, 43% Al 3p and 52% in other orbitals.", "All the states, of both spins, per eV and atom: 0.255 at the Fermi level. Below it they average 0.287 over 0.3 eV and 0.318 over 1.5 eV, and above it 0.244 and 0.242.", "Within 1.5 eV of the Fermi level, and averaged over about 0.1 eV, that density is highest (0.36) at −1.10 eV. It is lowest (0.17) at +0.65 eV."]}], "notes_on_the_results": {"notes": ["Within 1.5 eV of the Fermi level the density of states, per eV and atom and averaged over about 0.1 eV, is highest (0.36) at −1.10 eV. Within 1.5 eV of the Fermi level it is lowest (0.17) at +0.65 eV.", "The rest of the states lies in shells that aren't named, such as most elements' outer s, or in no orbital, as between the atoms. At the Fermi level it is so large that the named shells are a poor description. Most metals' empty p shells aren't projected on, so their neighbours' counts and shares take in part of that weight."]}, "run_times": {"this_property": ["Our DFT code, r²SCAN single point with density of states (10 atoms, 320 k-points, 2,250-point k-mesh for the density of states): 31 s on 16 vCPUs (AMD EPYC)."]}}